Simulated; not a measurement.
{"formula": "K3Pb2US6", "space_group": "C2/m", "property": "magnetic ground state among collinear orders", "method": {"name": "r²SCAN+rVV10", "program": "dft", "known_error": "On compounds of Ce, Yb and the actinides in our tests, it told rightly whether a magnet has a net moment or is an antiferromagnet in 29 of 41, and gave moments to 30 of 43 that have no magnetic order. Its competing phases and elements may have used any of our builds. Put on one zero, their energies agreed within 0.13 meV per atom in nine of ten, but about one magnetic run in fifty ended in another state."}, "notes": ["The moments are spins alone, and a site's is that within a sphere whose radius is about 0.4 of its atom's shortest bond.", "A label such as S1 counts that element's sites, in the structure's order.", "The values with spin–orbit coupling rest on a further run, with no atom moved and the spins started along c. All the others leave it out. A small change in an actinide's spin doesn't show that the coupling matters little.", "A partly filled 5f shell has several states in r²SCAN, and a calculation can end in one that is up to 0.1 eV per atom above the lowest, with another gap and another ranking of the magnetic orders.", "The moments on uranium are the spins alone, without the orbital moment, which opposes the spin and is usually as large or larger. The real moments on uranium, and their order, may be quite different, or they may vanish.", "r²SCAN puts the filled 5f levels of uranium too high and the empty ones too low, so the real gap may be much wider than r²SCAN's.", "With spin–orbit coupling a gap in r²SCAN+rVV10 is usually too narrow, so it needn't be nearer the real one than the gap without."], "caution": "Some of these results are doubtful; see the notes after them.", "values": {"magnetic_order": "ferromagnetic", "kind_of_order_is_decided_in_this_method": false, "net_moment_μB_per_formula_unit": 1.0, "magnetisation_T": 0.036, "site_moments_μB": {"U": 1.21, "S1": -0.05, "S2": -0.05}, "with_spin_orbit": {"sizes_of_spin_moments_μB": {"U": 1.1}, "net_spin_moment_μB_per_formula_unit": 0.93}, "without_it_on_the_same_k_points": {"sizes_of_spin_moments_μB": {"U": 1.21}, "net_spin_moment_μB_per_formula_unit": 1.0}, "list_of_orders": [{"order": "spins opposed in 2/3 of the U–U pairs at 7.27 Å and none at 7.54 Å", "energy_meV_per_magnetic_atom": -0.3}, {"order": "spins opposed in 2/3 of the U–U pairs at 7.27 Å and all at 7.54 Å", "energy_meV_per_magnetic_atom": -0.2}, {"order": "spins opposed in none of the U–U pairs at 7.27 Å and all at 7.54 Å", "energy_meV_per_magnetic_atom": -0.2}, {"order": "parallel spins", "energy_meV_per_magnetic_atom": 0}]}, "structure": {"cell": {"a": 7.284, "b": 12.583, "c": 7.541, "beta": 108.76}, "sites": [["K", "2a", 0, 0, 0], ["K", "4g", 0, 0.3242, 0], ["Pb", "4h", 0, 0.1654, 0.5], ["U", "2d", 0, 0.5, 0.5], ["S", "4i", 0.2715, 0, 0.7108], ["S", "8j", 0.2201, 0.3493, 0.7091]], "relaxed_in": "r²SCAN+rVV10", "starting_structure": "a calculated one from the Alexandria database"}, "ground_state": {"method": "r²SCAN+rVV10", "program": "dft", "energy_above_hull_meV_per_atom": 0}, "notes_on_the_results": {"notes": ["By their coarse meshes of k-points, the list's energies can be several meV off.", "The magnetic order is undecided, since the lowest states are too close to rank with confidence. One of them has opposed spins and no net moment, and the values are for another. The spins lie 7.3 Å or more apart and hardly couple, so they would be paramagnetic at all but the lowest temperatures.", "No state is clearly lower than this one, of those found from seven collinear starts. The list's distances and energies, per U, are from rougher runs with fewer k-points, on the structure relaxed from parallel spins. With the full k-points, and relaxed only where that promised a gain, the best other state lies 0.3 meV per U lower. That is so slight that parallel spins are shown by convention. The gap depends on the order: in r²SCAN+rVV10 and on the same k-points, another state, with opposed spins and no net moment, has a gap that is 0.08 eV wider. The list leaves out the state without moments, which lies at +663."]}}